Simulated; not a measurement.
{"formula": "AgSe2O5", "space_group": "Pbcn", "property": "Bader charges", "method": {"name": "r²SCAN, with Bader's analysis of the density", "program": "our DFT code", "known_error": "In our tests on over 100 crystals, our DFT code's and VASP's mean charges of an element differed by 0.01 e in the median, and by about 0.3 e at most, in perchlorates, where our DFT code's match a calculation with all the electrons."}, "notes": ["Sites are numbered by element in the order of the structure's list, and are given only where an element's atoms differ by 0.05 e or more.", "A Bader charge is not an oxidation state: in a salt it's usually smaller, and in an alloy it also counts how the atoms share the space.", "Our own script averages the atoms' charges, and gives any maximum of the density on a bond between two like atoms of a non-metal or metalloid to those atoms.", "The remaining notes are on the crystal's structure and ground state.", "r²SCAN can choose the wrong magnetic order, or give one to a crystal that really has none."], "caution": "The crystal's structure or ground state is in some doubt; see the notes after the results.", "structure": {"cell": {"a": 6.705, "b": 11.457, "c": 6.344}, "sites": [["Ag", "4c", 0, 0.0671, 0.25], ["Se", "8d", 0.1243, 0.3453, 0.0355], ["O", "4c", 0, 0.4255, 0.25], ["O", "8d", 0.1715, 0.0644, 0.5314], ["O", "8d", 0.2091, 0.228, 0.1589]], "relaxed_in": "r²SCAN", "starting_structure": "a calculated one from the Alexandria database"}, "values": {"mean_charges_e": {"Ag": 1.12, "Se": 2.07, "O": -1.05}, "charges_of_unlike_sites_e": {"O1": -1.04, "O2": -1.02, "O3": -1.09}, "mean_basin_volumes_Å3": {"Ag": 15.9, "Se": 15.1, "O": 15.2}}, "ground_state": {"method": "r²SCAN", "program": "our DFT code", "energy_above_hull_meV_per_atom": 47, "magnetic_order": "antiferromagnetic"}, "notes_on_the_results": {"notes": ["The remaining notes are on the crystal's structure and ground state.", "Another structure of this formula, one built by analogy with a form of CuSe₂O₅, in space group C2/c, lies 43 meV per atom below the crystal.", "Without a U, the gap in r²SCAN of a compound with moments on an open d shell can be several times too narrow."]}, "run_times": {"this_property": ["Our DFT code, r²SCAN single point with Bader charges (64 atoms, 48 k-points, spin-polarised): 3.6 min on 16 vCPUs (Intel Xeon)."]}}